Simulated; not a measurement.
{"formula": "ZrVCo", "space_group": "Amm2", "property": "a calculation that gave no result", "of": {"calculation": "small strains"}, "method": {"name": "small strains, for the crystal as relaxed in r²SCAN", "program": "The DFT code for the ground state"}, "notes": ["The remaining notes are on the crystal's structure and ground state.", "r²SCAN puts the magnetic metals Cr, Fe and Co too low in energy beside many of their compounds, so one that has been made can seem unstable, most of all where that element is among its competing phases."], "caution": "The crystal's structure or ground state is in some doubt; see the notes after the results.", "structure": {"cell": {"a": 8.005, "b": 5.104, "c": 8.799}, "sites": [["Zr", "4c", 0.1964, 0, 0], ["Zr", "4c", 0.3221, 0, 0.3307], ["V", "4c", 0.2636, 0, 0.6633], ["V", "4d", 0, 0.2461, 0.2571], ["Co", "2a", 0, 0, 0.5032], ["Co", "2b", 0.5, 0, 0.8369], ["Co", "4e", 0.5, 0.2459, 0.08]], "relaxed_in": "r²SCAN", "starting_structure": "a calculated one from the Materials Project"}, "ground_state": {"method": "r²SCAN", "program": "dft", "energy_above_hull_meV_per_atom": 61, "magnetic_order": "antiferromagnetic"}, "notes_on_the_results": {"notes": ["A strained cell's electrons did not reach self-consistency.", "The remaining notes are on the crystal's structure and ground state.", "Learned potentials relaxed some other structures of this formula and put them higher, and DFT didn't calculate them, so one may still be lower.", "DFT often gives a metal weak moments that the real one lacks, so this one's may not be real.", "In its magnetic order, a distortion strains the crystal by up to 0.2%, which is averaged out in the structure that is given."]}, "run_times": {"this_calculation": ["r²SCAN relaxation in a fixed cell for the elastic constants (24 atoms, 270 k-points, spin-polarised, 5 steps): 3.8 min on 16 vCPUs (AMD EPYC).", "r²SCAN relaxation in a fixed cell for the elastic constants, with its SCF unconverged, 4 runs (24 atoms, 270 k-points, spin-polarised): 18 to 48 min each on 16 vCPUs (AMD EPYC), summing to 2.1 h.", "Together these used 34 vCPU-hours."]}}